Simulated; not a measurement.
{"material": "amorphous SiO₂/largely crystalline HfO₂ with an oxide layer of Tc", "family": "dipole layers between amorphous silica and largely crystalline hafnia", "design": {"dopant": "Tc", "codopant": null, "share": 50}, "added_cations_1e14_per_cm2": {"Tc": 7.26}, "method": "Learned potentials made this structure. NEP89 quenched the two films, and PET-MAD relaxed them, and then, with every mass set to 25 u, melted the middle of the stack at 5000 K, held it at 3200 K for 4.5 ps, cooled it to 1400 K in 9 ps and then to 100 K, and relaxed it. r²SCAN at 500 eV (PAW, Γ point, dipole correction) then relaxed it for up to 12 steps, towards 0.12 eV/Å. Atoms tagged 0 stayed where the potentials put them, and those tagged 2 moved as one body. The undoped stacks' and crystalline oxides' values were calculated beforehand in the DFT code, with the same PAW files. A threshold shift is the vacuum step of a blank, which is the same stack with a layer of HfO₂, less this stack's. In trials with Tc alone, no chain of bonds joined the silica to the hafnia in 8 of 11 cells. The shift of such a cell is that of two separate faces with the oxide between them, and not of a bonded gate stack.", "check_against_measurements": "This method missed its check: for six elements, differences between mean shifts were 0.32 V off, where 0.25 was allowed and predicting no change gives 0.44. That supports a large change's direction, and not its size. The other quantities are unchecked. No measured shift was compared for Tc.", "limits": "There is no silicon channel, gate metal or fixed charge, and the layer was put at the interface by hand. The potentials have no explicit long-range electrostatics. PET-MAD's energies favour large dipoles more than r²SCAN's do, so it probably exaggerates differences between layers. The slab's free faces can set its gap. The melt's height is fixed by an assumed volume for each oxide, which the added thickness mostly repeats.", "note": "This is one small glass. Its step scatters from glass to glass by 0.6 to 1.2 V, depending on the layer, so only the mean of many is a prediction. A state's shares are as the DFT code divides it among the atoms, and another division would give other shares.", "zero_of_the_shifts": "The blank only adds HfO₂ to HfO₂, which should shift nothing, yet its vacuum step lies 0.26 ± 0.05 V from that of the stack with no layer, for an unknown cause. So the zero of these shifts is unsure by about that much, and those from the blank were mostly more negative than the measured ones.", "r2SCAN": {"vacuum_step_hafnia_less_silica_eV": 0.013, "slab_gap_eV": 0.784, "highest_filled_state_shares": {"O": 0.95, "Si": 0.0, "Hf": 0.04, "Tc": 0.0}, "lowest_empty_state_shares": {"O": 0.5, "Si": 0.01, "Hf": 0.01, "Tc": 0.49}, "threshold_shift_V": -1.69, "largest_force_left_eV_per_angstrom": 0.71, "dopants": {"Tc": {"effective_coordination_number": 3.91, "oxygen_bond_angstrom": 1.714, "share_of_its_oxygens_on_Si": 0.06, "share_of_its_oxygens_on_Hf": 0.42}}, "Si_O_Si_bridges": 46, "oxygens_on_one_Si": 3, "O_O_bonds": 0}, "structure_from_the_learned_potentials": {"cell_angstrom": [10.5, 10.5, 32.0], "elements": "O O O O Si O O Si Si Si O O Si O O O O Si Si O O O O O Si Si O Si O O O O O Si Si Si O Si Si Si Si O O O O O O Si O O O O O O O O O O Si Si Si O O Si O O Si O O O Si O O O Hf O O Hf O O O Hf O O Hf O Hf Hf O O O O Hf Hf Hf O O O Hf Hf O O O O O O O Hf Hf Hf Hf O O Hf Hf O O O O Hf O O Hf Hf O Hf O Hf O O O Hf O O O O O O Hf O O O O O O O O O O O Tc O Tc Tc O Tc O O O O O Tc O Tc O O O O O O Tc O Tc O O O O O O O", "tags": "010010111110011101101110100110101000000001110010011010100001000001101110212112121222212221121112211222222211111112221111121121121212121222221211111111111111111111111111111111111111", "positions_angstrom": [[6.782, 2.084, 7.24], [8.134, 7.801, 10.574], [2.41, 1.189, 8.037], [6.141, 0.869, 5.0], [0.876, 6.2, 11.868], [6.708, 7.78, 6.269], [4.721, 6.344, 12.503], [0.247, 1.992, 10.585], [10.252, 4.853, 9.476], [5.997, 5.598, 13.103], [2.962, 3.022, 13.499], [4.824, 8.987, 5.121], [7.979, 6.825, 6.687], [4.966, 2.313, 11.724], [4.362, 5.96, 9.969], [0.824, 5.704, 10.323], [10.348, 5.186, 7.922], [2.52, 0.357, 9.414], [7.472, 8.033, 9.135], [9.706, 1.882, 7.642], [1.449, 0.961, 10.421], [0.256, 0.218, 16.539], [8.835, 5.28, 10.189], [5.014, 4.557, 7.437], [4.821, 2.019, 10.147], [10.426, 5.354, 6.307], [1.465, 5.712, 5.855], [1.869, 3.722, 12.514], [2.19, 9.321, 9.048], [2.702, 5.34, 8.132], [0.096, 3.299, 9.658], [10.083, 3.88, 5.75], [0.713, 2.675, 12.02], [9.359, 0.531, 8.477], [7.016, 2.098, 5.627], [4.957, 0.007, 5.728], [5.346, 5.989, 5.178], [6.513, 0.741, 8.097], [1.21, 9.049, 7.76], [5.143, 7.518, 5.788], [9.977, 2.309, 6.096], [5.994, 8.315, 8.964], [7.315, 5.802, 12.201], [1.023, 5.023, 13.009], [9.336, 6.486, 5.811], [7.905, 10.429, 8.116], [3.927, 0.672, 10.068], [2.366, 6.455, 7.005], [0.948, 1.643, 5.761], [5.515, 4.076, 13.456], [6.202, 1.407, 9.541], [7.331, 5.355, 6.876], [9.895, 6.811, 12.17], [8.602, 1.874, 5.287], [4.248, 3.362, 9.42], [1.222, 7.476, 7.551], [6.362, 3.542, 5.227], [3.753, 7.246, 6.651], [2.174, 0.802, 6.441], [3.574, 5.983, 11.405], [5.979, 4.816, 6.157], [10.334, 9.829, 8.036], [5.356, 10.391, 7.326], [4.13, 4.898, 8.754], [1.809, 9.721, 6.413], [2.325, 6.984, 11.797], [4.561, 2.778, 13.201], [3.577, 0.885, 5.621], [9.489, 1.031, 10.048], [2.955, 4.462, 11.501], [8.541, 6.419, 11.33], [8.545, 7.534, 8.006], [7.556, 5.561, 25.173], [2.301, 3.856, 22.243], [2.304, 6.68, 25.47], [2.272, 6.768, 23.367], [6.864, 2.946, 19.433], [9.306, 1.429, 25.471], [5.345, 8.497, 18.189], [7.554, 8.088, 24.981], [9.441, 7.852, 21.19], [4.054, 4.097, 26.57], [4.046, 2.84, 24.987], [5.804, 8.053, 26.933], [2.304, 1.432, 25.471], [0.898, 9.48, 22.069], [5.806, 6.679, 25.465], [4.053, 9.346, 26.568], [2.307, 5.246, 27.0], [3.362, 9.723, 22.892], [9.319, 6.774, 23.4], [0.551, 8.087, 24.984], [7.709, 7.826, 22.575], [9.862, 10.017, 20.967], [3.974, 2.602, 22.809], [5.807, 5.245, 26.993], [0.552, 2.838, 24.989], [9.766, 6.6, 18.816], [7.534, 0.869, 22.783], [5.805, 1.43, 25.47], [9.305, 2.802, 26.941], [2.302, 8.054, 26.939], [5.804, 10.494, 26.996], [2.305, 10.496, 26.997], [4.054, 0.315, 25.178], [7.554, 2.837, 24.986], [1.05, 6.297, 21.287], [9.651, 5.791, 20.725], [6.82, 4.696, 22.91], [0.566, 2.592, 22.747], [2.951, 5.693, 21.831], [6.154, 9.46, 22.755], [3.379, 5.992, 19.767], [0.554, 9.342, 26.568], [7.555, 9.342, 26.567], [9.305, 10.492, 26.998], [4.47, 9.89, 20.498], [10.4, 9.66, 19.102], [6.215, 6.608, 23.363], [10.34, 8.212, 17.775], [7.753, 5.721, 21.516], [7.555, 0.312, 25.179], [10.297, 4.96, 17.614], [8.807, 2.657, 20.49], [9.304, 8.051, 26.936], [0.553, 7.747, 22.819], [7.802, 8.343, 13.715], [7.556, 4.096, 26.566], [5.662, 1.549, 23.352], [9.303, 5.245, 26.995], [4.45, 2.119, 20.846], [0.555, 4.094, 26.573], [2.293, 1.605, 23.331], [5.803, 2.805, 26.938], [8.66, 9.615, 22.77], [0.555, 0.311, 25.178], [0.556, 5.56, 25.18], [2.303, 2.804, 26.943], [9.306, 6.678, 25.466], [4.046, 8.089, 24.984], [9.343, 1.606, 23.407], [4.053, 5.563, 25.178], [7.478, 2.955, 22.03], [0.896, 6.479, 16.893], [1.629, 4.726, 18.477], [9.4, 4.222, 19.302], [5.21, 1.002, 18.346], [4.238, 7.404, 21.678], [8.107, 3.588, 14.415], [3.686, 6.235, 17.041], [8.747, 9.377, 14.663], [5.084, 9.285, 13.503], [7.328, 4.61, 15.479], [4.577, 9.085, 21.96], [7.731, 10.474, 15.46], [4.112, 10.415, 14.274], [9.793, 10.224, 13.649], [4.868, 4.449, 22.462], [0.048, 3.074, 16.674], [8.066, 0.706, 20.859], [8.137, 8.556, 18.058], [5.217, 2.405, 19.255], [9.222, 1.602, 18.566], [2.531, 6.296, 18.236], [9.944, 4.0, 21.796], [9.662, 8.374, 15.866], [0.03, 1.56, 21.067], [8.599, 5.316, 16.447], [6.473, 6.011, 14.644], [1.547, 1.654, 18.512], [6.746, 7.854, 18.844], [4.948, 1.597, 14.257], [0.157, 1.551, 17.588], [6.317, 3.713, 16.457], [1.932, 7.928, 18.517], [2.659, 0.025, 13.443], [6.722, 6.191, 18.568], [4.329, 3.57, 18.439], [3.815, 9.924, 15.854], [6.79, 8.166, 20.59]]}, "structure_after_r2SCAN": {"cell_angstrom": [10.5, 10.5, 32.0], "elements": "O O O O Si O O Si Si Si O O Si O O O O Si Si O O O O O Si Si O Si O O O O O Si Si Si O Si Si Si Si O O O O O O Si O O O O O O O O O O Si Si Si O O Si O O Si O O O Si O O O Hf O O Hf O O O Hf O O Hf O Hf Hf O O O O Hf Hf Hf O O O Hf Hf O O O O O O O Hf Hf Hf Hf O O Hf Hf O O O O Hf O O Hf Hf O Hf O Hf O O O Hf O O O O O O Hf O O O O O O O O O O O Tc O Tc Tc O Tc O O O O O Tc O Tc O O O O O O Tc O Tc O O O O O O O", "tags": "010010111110011101101110100110101000000001110010011010100001000001101110212112121222212221121112211222222211111112221111121121121212121222221211111111111111111111111111111111111111", "positions_angstrom": [[6.782, 2.084, 7.24], [8.172, 7.748, 10.595], [2.41, 1.189, 8.037], [6.141, 0.869, 5.0], [0.971, 6.167, 11.865], [6.708, 7.78, 6.269], [4.835, 6.316, 12.497], [0.279, 1.971, 10.581], [10.31, 4.826, 9.477], [6.099, 5.588, 13.158], [3.074, 2.998, 13.497], [4.824, 8.987, 5.121], [7.979, 6.825, 6.687], [5.062, 2.375, 11.709], [4.409, 5.961, 9.953], [0.901, 5.655, 10.323], [10.348, 5.186, 7.922], [2.54, 0.346, 9.409], [7.493, 7.999, 9.17], [9.706, 1.882, 7.642], [1.421, 0.879, 10.4], [0.406, 1.367, 16.973], [8.906, 5.247, 10.214], [5.014, 4.557, 7.437], [4.837, 2.041, 10.153], [10.426, 5.354, 6.307], [1.465, 5.712, 5.855], [1.976, 3.697, 12.514], [2.229, 9.311, 9.019], [2.702, 5.34, 8.132], [0.16, 3.27, 9.633], [10.083, 3.88, 5.75], [0.824, 2.666, 11.984], [9.359, 0.531, 8.477], [7.016, 2.098, 5.627], [4.957, 0.007, 5.728], [5.346, 5.989, 5.178], [6.513, 0.741, 8.097], [1.21, 9.049, 7.76], [5.143, 7.518, 5.788], [9.977, 2.309, 6.096], [6.021, 8.314, 9.01], [7.439, 5.779, 12.277], [1.12, 4.995, 13.01], [9.336, 6.486, 5.811], [7.905, 10.429, 8.116], [3.916, 0.711, 10.105], [2.366, 6.455, 7.005], [0.948, 1.643, 5.761], [5.639, 4.078, 13.522], [6.201, 1.404, 9.535], [7.331, 5.355, 6.876], [9.997, 6.795, 12.155], [8.602, 1.874, 5.287], [4.236, 3.358, 9.408], [1.222, 7.476, 7.551], [6.362, 3.542, 5.227], [3.753, 7.246, 6.651], [2.174, 0.802, 6.441], [3.67, 5.974, 11.415], [5.979, 4.816, 6.157], [10.334, 9.829, 8.036], [5.356, 10.391, 7.326], [4.13, 4.898, 8.754], [1.809, 9.721, 6.413], [2.41, 6.959, 11.795], [4.685, 2.789, 13.211], [3.577, 0.885, 5.621], [9.485, 1.048, 10.046], [3.056, 4.455, 11.512], [8.631, 6.387, 11.359], [8.545, 7.534, 8.006], [7.788, 6.918, 25.528], [2.531, 5.223, 22.642], [2.536, 8.038, 25.824], [2.525, 8.12, 23.715], [7.1, 4.204, 19.787], [9.538, 2.786, 25.825], [5.597, 9.744, 18.536], [7.786, 9.445, 25.335], [9.677, 9.182, 21.537], [4.286, 5.454, 26.924], [4.278, 4.197, 25.341], [6.037, 9.41, 27.287], [2.536, 2.789, 25.826], [1.138, 10.808, 22.445], [6.039, 8.036, 25.819], [4.286, 10.703, 26.922], [2.539, 6.604, 27.354], [3.606, 11.074, 23.185], [9.554, 8.109, 23.753], [0.784, 9.444, 25.338], [7.951, 9.162, 22.929], [10.116, 11.352, 21.346], [4.212, 3.963, 23.18], [6.04, 6.602, 27.348], [0.785, 4.195, 25.343], [10.013, 7.911, 19.131], [7.77, 2.208, 23.158], [6.038, 2.787, 25.824], [9.538, 4.159, 27.296], [2.534, 9.411, 27.294], [6.037, 11.851, 27.351], [2.538, 11.853, 27.352], [4.286, 1.672, 25.532], [7.786, 4.194, 25.34], [1.281, 7.629, 21.643], [9.884, 7.132, 21.076], [7.061, 6.045, 23.277], [0.815, 3.941, 23.112], [3.186, 7.045, 22.196], [6.388, 10.798, 23.062], [3.516, 7.31, 20.077], [0.787, 10.7, 26.923], [7.788, 10.699, 26.921], [9.538, 11.849, 27.352], [4.742, 11.246, 20.787], [10.644, 10.945, 19.477], [6.455, 7.958, 23.708], [10.578, 9.558, 18.094], [7.999, 7.065, 21.879], [7.788, 1.67, 25.534], [10.495, 6.242, 17.947], [9.05, 3.99, 20.882], [9.536, 9.408, 27.29], [0.791, 9.077, 23.181], [8.27, 8.527, 14.037], [7.789, 5.453, 26.92], [5.887, 2.896, 23.697], [9.536, 6.602, 27.35], [4.65, 3.499, 21.162], [0.788, 5.451, 26.927], [2.535, 2.955, 23.678], [6.036, 4.162, 27.292], [8.906, 10.947, 23.13], [0.788, 1.668, 25.533], [0.789, 6.917, 25.534], [2.536, 4.161, 27.297], [9.539, 8.036, 25.821], [4.278, 9.447, 25.338], [9.576, 2.961, 23.755], [4.286, 6.92, 25.533], [7.709, 4.303, 22.39], [1.09, 7.76, 17.201], [1.836, 5.981, 18.715], [9.615, 5.536, 19.635], [5.342, 2.377, 18.647], [4.485, 8.751, 21.968], [8.569, 4.24, 14.784], [3.89, 7.497, 17.353], [8.85, 9.931, 14.77], [5.327, 9.158, 14.187], [7.706, 5.302, 15.728], [4.818, 10.441, 22.253], [7.542, 10.844, 15.321], [4.341, 10.445, 14.63], [9.739, 10.818, 13.642], [5.108, 5.803, 22.813], [0.265, 4.263, 17.07], [8.324, 2.046, 21.24], [8.387, 9.9, 18.381], [5.434, 3.756, 19.586], [9.464, 2.865, 18.969], [2.717, 7.59, 18.525], [10.187, 5.345, 22.139], [9.857, 9.478, 16.151], [0.278, 2.9, 21.434], [8.821, 6.347, 16.545], [6.532, 6.178, 14.663], [1.782, 2.856, 18.892], [7.022, 9.152, 19.177], [5.111, 1.592, 14.222], [0.381, 2.748, 17.992], [6.877, 4.41, 16.857], [2.165, 9.254, 18.732], [2.905, -0.174, 13.77], [7.063, 7.488, 18.924], [4.644, 4.995, 18.778], [4.0, 10.375, 16.269], [7.048, 9.486, 20.908]]}, "run_times": ["melt and quench of 2 cells with the learned potential PET-MAD, 64 runs (180 atoms): 2,883 to 8,793 s each on 4 vCPUs (AMD EPYC, Intel Xeon).", "r²SCAN relaxation, 114 runs (180 atoms): 167 to 1,161 s each on 16 vCPUs (AMD EPYC, Intel Xeon).", "HSE06 single point, 4 runs (180 atoms): 916 to 1,909 s each on 16 vCPUs (AMD EPYC, Intel Xeon).", "r²SCAN relaxation (180 atoms): 895 s on 16 vCPUs (AMD EPYC)."]}